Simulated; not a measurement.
{"formula": "V6Cr5Fe", "space_group": "Immm", "property": "magnetic ground state among collinear orders", "method": {"name": "r²SCAN", "program": "dft", "known_error": "On metals of V to Ni other than oxides and halides in our tests, it told rightly whether a magnet has a net moment or is an antiferromagnet in 82 of 96, made strong magnets' net moments 14% too large on average, and gave moments to 13 of 22 that have no magnetic order. Its competing phases and elements may have used any of our builds. Put on one zero, their energies agreed within 0.13 meV per atom in nine of ten, but about one magnetic run in fifty ended in another state."}, "notes": ["The moments are spins alone, and a site's is that within a sphere whose radius is about 0.4 of its atom's shortest bond.", "A label such as V1 counts that element's sites, in the structure's order.", "Moments that are too large can reverse the polarisation's sign, as they do in iron.", "r²SCAN puts the magnetic metals Cr, Fe and Co too low in energy beside many of their compounds, so one that has been made can seem unstable, most of all where that element is among its competing phases.", "In our tests r²SCAN made most magnetic metals' net moments too large, a few by over half. A weak moment can be several times too large, and even a large one may not be real."], "caution": "Some of these results are doubtful; see the notes after them.", "structure": {"cell": {"a": 4.158, "b": 5.872, "c": 12.423}, "sites": [["V", "4g", 0, 0.2497, 0], ["V", "8l", 0, 0.2503, 0.3332], ["Cr", "2b", 0, 0.5, 0.5], ["Cr", "4i", 0, 0, 0.1665], ["Cr", "4j", 0.5, 0, 0.3343], ["Fe", "2c", 0.5, 0.5, 0]], "relaxed_in": "r²SCAN", "starting_structure": "a calculated one from the Alexandria database"}, "values": {"magnetic_order": "ferrimagnetic", "kind_of_order_is_decided_in_this_method": true, "net_moment_μB_per_formula_unit": 2.69, "magnetisation_T": 0.21, "site_moments_μB": {"V1": -1.17, "V2": -1.12, "Cr1": 1.66, "Cr2": 1.64, "Cr3": 1.68, "Fe": 1.89}, "spin_polarisation_at_fermi_level_percent": -65, "list_of_orders": [{"order": "the ground state's order (spins opposed in all of the Cr3–V1 pairs at 2.53 Å and all of the Cr2–V2 pairs at 2.54 Å)", "energy_meV_per_magnetic_atom": 0}, {"order": "spins opposed in all of the Cr3–V1 pairs at 2.53 Å and 2/3 of the Cr2–V2 pairs at 2.54 Å (0.6 to 1.1 μB on V and 1.1 to 1.5 μB on Cr)", "energy_meV_per_magnetic_atom": 29}, {"order": "no moments", "energy_meV_per_magnetic_atom": 53}]}, "ground_state": {"method": "r²SCAN", "program": "dft", "energy_above_hull_meV_per_atom": 12}, "notes_on_the_results": {"notes": ["By their coarse meshes of k-points, the list's energies can be several meV off.", "The polarisation is averaged over about 0.1 eV, and is negative since it favours the minority spin.", "Spins are opposed in all of the Cr3–V1 pairs at 2.53 Å and in all of the Cr2–V1 pairs at 2.54 Å.", "This is the lowest state found from 68 collinear starts. The list's distances and energies, per V or Cr or Fe atom, are from rougher runs with fewer k-points, on the structure relaxed from parallel spins. Some spins of a parallel start turned over by themselves, so there is no relaxed parallel state to compare with."]}}